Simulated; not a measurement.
{"formula": "BaPt2Ga2", "space_group": "P2_1/c", "property": "relaxed structure and formation energy", "method": {"name": "r²SCAN", "program": "our DFT code", "known_error": "On alloys and other crystals with few anions or none in our tests, it missed measured formation enthalpies by 0.05 eV per atom and volumes by 1.5% on average. Its competing phases and elements may have used one too. Put on one zero, their energies agreed within 0.13 meV per atom in nine of ten, but about one magnetic run in fifty ended in another state."}, "notes": ["A learned potential took the relaxation's first steps, and DFT finished it. No distortion of lower symmetry was looked for, except any that an order of spins or orbitals brings, so the crystal may be unstable against one.", "The values with spin–orbit coupling rest on a further run, with no atom moved. All the others leave it out. In our tests on six compounds, our DFT code and VASP differed by 0.01 eV per atom on average in the coupling's effect on the formation energy.", "The hull is built from a list of measured and predicted phases of these elements, in the same method. Most of those were relaxed by a learned potential and then loosely by DFT, which in a few left the potential's cell as it was.", "In our tests the cohesive energies of 22 transition metals missed by 0.4 eV per atom on average, and a compound carries its elements' errors in proportion.", "The states at the Fermi level are averaged over about 0.1 eV.", "A label such as Pt1 counts that element's sites, in the structure's order.", "The formation energy is relative to bcc Ba, fcc Pt and α-Ga."], "caution": "Some of these results are doubtful; see the notes after them.", "values": {"formation_energy_eV_per_atom": -0.921, "energy_above_hull_meV_per_atom": 0, "cohesive_energy_eV_per_atom": 4.74, "band_gap_eV": 0.0, "states_at_fermi_level_per_eV_per_atom": 0.38, "unenhanced_sommerfeld_coefficient_mJ_per_K2_per_mol_of_atoms": 0.9, "density_g_per_cm3": 9.67, "volume_Å3_per_atom": 22.9, "magnetic_order": "none", "formation_energy_with_spin_orbit_eV_per_atom": -0.897, "band_gap_with_spin_orbit_eV": 0.0, "states_at_fermi_level_with_spin_orbit_per_eV_per_atom": 0.37, "dimensions_of_bonding": 3, "is_polar": false, "nearest_neighbours_Å": {"Pt–Ga": 2.44, "Ba–Pt": 3.28}, "neighbours": {"Ba": "8 Pt at 3.28 to 4.07 Å, 10 Ga at 3.48 to 4.24 Å and 1 Ba at 4.22 Å", "Pt1": "4 Ga at 2.46 to 2.56 Å, 2 Pt at 2.93 and 3.19 Å and 3 Ba (1 at 3.28, 1 at 3.35 and 1 at 3.68 Å)", "Pt2": "4 Ga at 2.44 to 2.53 Å, 3 Pt (1 at 2.93, 1 at 2.94 and 1 at 3.19 Å) and 4 Ba at 3.58 to 3.88 Å", "Ga1": "4 Pt at 2.46 to 2.56 Å, 1 Ga at 2.71 Å and 5 Ba at 3.48 to 3.89 Å", "Ga2": "4 Pt at 2.44 to 2.51 Å, 2 Ga at 3.56 Å and 4 Ba at 3.56 to 3.76 Å"}, "lowest_mixture_of_other_formulas": [{"formula": "Ba2Pt5Ga4", "space_group": "Fmmm", "share_of_atoms": 0.629, "formation_energy_eV_per_atom": -0.881, "structure_is_from": "Alexandria"}, {"formula": "BaPt2Ga4", "space_group": "Pnma", "share_of_atoms": 0.2, "formation_energy_eV_per_atom": -0.76, "structure_is_by_analogy": true}, {"formula": "BaPtGa", "space_group": "P2_13", "share_of_atoms": 0.171, "formation_energy_eV_per_atom": -0.92, "structure_is_from": "OQMD"}], "energy_above_that_mixture_meV_per_atom": -57}, "structure": {"cell": {"a": 8.483, "b": 6.612, "c": 8.208, "beta": 95.76}, "sites": [["Ba", "4e", 0.2333, 0.1097, 0.0007], ["Pt", "4e", 0.145, 0.6711, 0.1747], ["Pt", "4e", 0.3727, 0.5981, 0.8936], ["Ga", "4e", 0.074, 0.5755, 0.8741], ["Ga", "4e", 0.4414, 0.6536, 0.1914]], "relaxed_in": "r²SCAN", "before_relaxation": {"source": "a calculated one from the Materials Project", "space_group": "P2_1/c", "cell": {"a": 8.448, "b": 6.671, "c": 8.219, "beta": 95.65}, "sites": [["Ba", "4e", 0.2342, 0.111, 0.0009], ["Pt", "4e", 0.1433, 0.6717, 0.1752], ["Pt", "4e", 0.3741, 0.5989, 0.8929], ["Ga", "4e", 0.0744, 0.576, 0.8747], ["Ga", "4e", 0.4406, 0.6538, 0.1905]]}}, "notes_on_the_results": {"notes": ["Learned potentials relaxed some other structures of this formula and put them higher, and DFT didn't calculate them, so one may still be lower. The nearest is in space group I4/mmm, and is estimated to lie about 55 meV per atom higher.", "The relaxed crystal is itself among the listed phases, one from the Materials Project, and the Materials Project or the COD lists a sample in its space group.", "No lower state came from starting with parallel spins."]}, "run_times": {"relaxation_and_ground_state": ["Our DFT code, r²SCAN single point (20 atoms, 24 k-points, spin-polarised): 36 s on 4 vCPUs (AMD EPYC).", "Our DFT code, r²SCAN single point, 4 runs (20 atoms): from 11 s (80 k-points, light settings) to 24 s (200 k-points) on 16 vCPUs (AMD EPYC), summing to 70 s.", "Our DFT code, r²SCAN relaxation (20 atoms, 90 k-points, 7 steps): 33 s on 16 vCPUs (AMD EPYC).", "Our DFT code, r²SCAN single point with band energies (20 atoms, 96 k-points, bands at 160 k-points): 36 s on 16 vCPUs (AMD EPYC).", "Our DFT code, r²SCAN single point with density of states (20 atoms, 54 k-points, 432-point k-mesh for the density of states): 24 s on 16 vCPUs (AMD EPYC).", "Our DFT code, r²SCAN+SOC single point with density of states (20 atoms, 54 k-points, 432-point k-mesh for the density of states): 1.9 min on 16 vCPUs (AMD EPYC).", "Together these used 76 vCPU-minutes."]}}